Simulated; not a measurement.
{"formula": "Rb6IF12", "space_group": "R-3", "property": "orbital make-up of the electronic states", "method": {"name": "r²SCAN, with Löwdin's projections of the states", "program": "our DFT code", "known_error": "In our tests on 61 crystals, our DFT code and VASP agreed within 0.05 eV on a centre and 1 point on a share nine times in ten, but another choice of orbitals often changes a share by 10 to 60% of itself, and typically moves a centre by 0.1 eV, or by 0.3 for an early metal's d and 0.7 for a metal's p."}, "notes": ["Our DFT code projects the states on free atoms' orbitals, made orthogonal by Löwdin's method, and our own script averages over energy, so counts and shares are approximate.", "A shell's centre is the mean energy of the middle 80% of its filled states, over all its element's atoms, and its marks are the means around their 10% and 90% points. Its count includes its share of the bonds, so a formally empty shell has one too.", "What a shell has below the lowest energy that is counted, as in the 2s bands of N, O and F, is left out, so its count can be short.", "Energies are from the valence-band top, and states are counted down to −12 eV, or −17 for Rb 4p. A shell may have gaps between its marks, so its centre is a mean and needn't be a level. Weight in a distant band can pull a mark far out, and the centre too.", "The shares of the highest filled and the lowest empty state are means over any states that are degenerate with them. Those within 0.3 eV can differ, since a flatter band nearby can outweigh that state.", "The rest of the states lies in shells that aren't named, such as most elements' outer s, or in no orbital, as between the atoms. Most metals' empty p shells aren't projected on, so their neighbours' counts and shares take in part of that weight.", "These states are calculated without spin–orbit coupling, which would split I 5p and Rb 4p.", "The remaining notes are on the crystal's structure and ground state.", "r²SCAN can choose the wrong magnetic order, or give one to a crystal that really has none."], "caution": "The crystal's structure or ground state is in some doubt; see the notes after the results.", "values": {"filled_shells": {"Rb 4p": {"electrons_per_atom": 6.0, "centre_eV": -7.34, "lower_mark_eV": -7.5, "upper_mark_eV": -7.1}, "I 5p": {"electrons_per_atom": 1.7, "centre_eV": -7.05, "lower_mark_eV": -7.5, "upper_mark_eV": -6.9}, "F 2p": {"electrons_per_atom": 5.6, "centre_eV": -2.04, "lower_mark_eV": -5.1, "upper_mark_eV": -0.4}}, "shares_within_0.3_eV_of_the_valence_band_top_percent": {"F 2p": 96, "the rest": 4}, "shares_within_0.3_eV_of_the_conduction_band_bottom_percent": {"F 2p": 95, "the rest": 5}, "shares_of_the_highest_filled_state_percent": {"F 2p": 96, "the rest": 4}, "shares_of_the_lowest_empty_state_percent": {"F 2p": 94, "the rest": 6}, "other_spins_edge_below_the_valence_band_top_eV": 0.42, "other_spins_edge_above_the_conduction_band_bottom_eV": 4.02, "top_and_bottom_have_opposite_spins": false}, "structure": {"cell": {"a": 12.046, "c": 11.197}, "sites": [["Rb", "18f", 0.026, 0.2361, 0.6402], ["I", "3a", 0, 0, 0], ["F", "18f", 0.0196, 0.226, 0.3958], ["F", "18f", 0.0226, 0.1466, 0.8987]], "relaxed_in": "r²SCAN", "starting_structure": "a calculated one from the Alexandria database"}, "ground_state": {"method": "r²SCAN", "program": "our DFT code", "energy_above_hull_meV_per_atom": 112, "magnetic_order": "ferromagnetic", "kind_of_order_is_decided_in_this_method": false}, "notes_on_the_results": {"notes": ["The highest energy at which Rb 4p holds most of the states is −7.04 eV, with no empty range between that and the next filled states.", "The remaining notes are on the crystal's structure and ground state.", "The magnetic order is undecided, since the lowest states are too close to rank with confidence.", "In r²SCAN, a gap as narrow as this crystal's is often half the real one, or less."]}, "run_times": {"this_property": ["Our DFT code, r²SCAN single point with density of states (19 atoms, 5×5×5 k-mesh, 8×8×8 k-mesh for the density of states, spin-polarised): 99 s on 16 vCPUs (Intel Xeon)."]}}